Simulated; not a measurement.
{"formula": "Ta4BTe8", "space_group": "Pbam", "property": "Raman spectrum", "method": {"name": "harmonic modes at Γ, from force constants by displacements in r²SCAN+rVV10", "program": "The DFT code, with our own scripts for the modes and their symmetries", "known_error": "In our tests on 8 metals, half of 23 measured Raman lines were met within 2.1%, but three were 13 to 15% off."}, "notes": ["The lines' areas aren't calculated.", "The k-points can move a metal's low modes far: in our tests a denser mesh raised one by half in one metal, and made a large imaginary one real in another.", "The values leave out spin–orbit coupling."], "caution": "Some of these results are doubtful; see the notes after them.", "structure": {"cell": {"a": 11.26, "b": 16.856, "c": 3.601}, "sites": [["Ta", "4g", 0.1614, 0.0746, 0], ["Ta", "4h", 0.0752, 0.9289, 0.5], ["B", "2a", 0, 0, 0], ["Te", "4g", 0.1209, 0.6721, 0], ["Te", "4g", 0.2053, 0.8278, 0], ["Te", "4h", 0.0908, 0.1902, 0.5], ["Te", "4h", 0.1926, 0.4934, 0.5]], "relaxed_in": "r²SCAN+rVV10", "starting_structure": "a measured one from the Crystallography Open Database"}, "values": {"lines_allowed_by_symmetry": 36, "strongest_line_cm-1": null, "strongest_line_percent_of_area": null, "strongest_line_efficiency_1e-9_per_cm_per_sr": null, "total_efficiency_1e-9_per_cm_per_sr": null, "lines": [{"frequency_cm-1": 21, "symmetry": "Ag", "kinetic_energy_and_motion": "Te 84%, Ta 16%"}, {"frequency_cm-1": 44, "symmetry": "B2g", "kinetic_energy_and_motion": "Te 81%, Ta 19%"}, {"frequency_cm-1": 48, "symmetry": "B3g", "kinetic_energy_and_motion": "Te 80%, Ta 20%"}, {"frequency_cm-1": 58, "symmetry": "B1g", "kinetic_energy_and_motion": "Te 66%, Ta 34%"}, {"frequency_cm-1": 67, "symmetry": "B1g", "kinetic_energy_and_motion": "Te 91%"}, {"frequency_cm-1": 70, "symmetry": "Ag", "kinetic_energy_and_motion": "Te 61%, Ta 39%"}, {"frequency_cm-1": 74, "symmetry": "B3g", "kinetic_energy_and_motion": "Te 77%, Ta 23%"}, {"frequency_cm-1": 74, "symmetry": "B2g", "kinetic_energy_and_motion": "Te 73%, Ta 27%"}, {"frequency_cm-1": 79, "symmetry": "B3g", "kinetic_energy_and_motion": "Te 82%, Ta 18%"}, {"frequency_cm-1": 80, "symmetry": "B1g", "kinetic_energy_and_motion": "Te 68%, Ta 32%"}, {"frequency_cm-1": 80, "symmetry": "B2g", "kinetic_energy_and_motion": "Te 84%, Ta 16%"}, {"frequency_cm-1": 88, "symmetry": "Ag", "kinetic_energy_and_motion": "Te 86%"}, {"frequency_cm-1": 98, "symmetry": "B1g", "kinetic_energy_and_motion": "Te 93%"}, {"frequency_cm-1": 98, "symmetry": "Ag", "kinetic_energy_and_motion": "Te 84%, Ta 16%"}, {"frequency_cm-1": 118, "symmetry": "B1g", "kinetic_energy_and_motion": "Te 90%"}, {"frequency_cm-1": 118, "symmetry": "Ag", "kinetic_energy_and_motion": "Te 96%"}, {"frequency_cm-1": 119, "symmetry": "B2g", "kinetic_energy_and_motion": "Te 94%"}, {"frequency_cm-1": 119, "symmetry": "B3g", "kinetic_energy_and_motion": "Te 93%"}, {"frequency_cm-1": 120, "symmetry": "B1g", "kinetic_energy_and_motion": "Te 88%"}, {"frequency_cm-1": 127, "symmetry": "Ag", "kinetic_energy_and_motion": "Te 80%, Ta 20%"}, {"frequency_cm-1": 129, "symmetry": "B3g", "kinetic_energy_and_motion": "Ta 60%, Te 40%"}, {"frequency_cm-1": 131, "symmetry": "B2g", "kinetic_energy_and_motion": "Ta 64%, Te 36%"}, {"frequency_cm-1": 138, "symmetry": "B2g", "kinetic_energy_and_motion": "Ta 68%, Te 32%"}, {"frequency_cm-1": 138, "symmetry": "B3g", "kinetic_energy_and_motion": "Ta 72%, Te 28%"}, {"frequency_cm-1": 148, "symmetry": "Ag", "kinetic_energy_and_motion": "Te 58%, Ta 42%"}, {"frequency_cm-1": 150, "symmetry": "B1g", "kinetic_energy_and_motion": "Te 54%, Ta 46%"}, {"frequency_cm-1": 165, "symmetry": "Ag", "kinetic_energy_and_motion": "Te 96%"}, {"frequency_cm-1": 166, "symmetry": "B1g", "kinetic_energy_and_motion": "Te 69%, Ta 31%"}, {"frequency_cm-1": 172, "symmetry": "Ag", "kinetic_energy_and_motion": "Ta 60%, Te 40%"}, {"frequency_cm-1": 173, "symmetry": "B1g", "kinetic_energy_and_motion": "Te 60%, Ta 40%"}, {"frequency_cm-1": 178, "symmetry": "Ag", "kinetic_energy_and_motion": "Ta 61%, Te 39%"}, {"frequency_cm-1": 179, "symmetry": "B1g", "kinetic_energy_and_motion": "Ta 54%, Te 46%"}, {"frequency_cm-1": 200, "symmetry": "B1g", "kinetic_energy_and_motion": "Ta 72%, Te 28%"}, {"frequency_cm-1": 200, "symmetry": "Ag", "kinetic_energy_and_motion": "Ta 71%, Te 29%"}, {"frequency_cm-1": 220, "symmetry": "Ag", "kinetic_energy_and_motion": "Ta 55%, Te 45%"}, {"frequency_cm-1": 221, "symmetry": "B1g", "kinetic_energy_and_motion": "Ta 54%, Te 46%"}], "optical_modes_by_where_symmetry_allows_them": {"Raman": "12Ag + 12B1g + 6B2g + 6B3g", "infrared": "6B1u + 13B2u + 13B3u", "neither Raman nor infrared": "7Au"}}, "ground_state": {"method": "r²SCAN+rVV10", "program": "dft", "energy_above_hull_meV_per_atom": 0, "magnetic_order": "none"}, "notes_on_the_results": {"notes": ["In r²SCAN+rVV10 the crystal has no gap, so any laser would be in resonance.", "A separate calculation of its harmonic spectrum, by frozen waves, found no imaginary mode at its own wavevectors."]}, "run_times": {"this_property": ["r²SCAN+rVV10 finite-difference Γ-point phonons with their ground state (26 atoms, 168 k-points): 34 min on 16 vCPUs (AMD EPYC)."]}}